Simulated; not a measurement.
{"formula": "CuHg2InS4", "space_group": "Pmn2_1", "property": "vacancy", "of": {"defect": "Hg vacancy", "charge": 0}, "method": {"name": "r²SCAN supercell, relaxed in a fixed cell", "program": "dft", "known_error": "In 25 pure metals the vacancy's energy was 0.3 eV from the measured one on average and up to 1.1 eV off; no alloy or metallic compound was checked, and of magnetic compounds only two oxides, whose O vacancies were 0.3 and 0.9 eV too high."}, "notes": ["The values leave out spin–orbit coupling.", "The remaining notes are on the crystal's structure and ground state.", "r²SCAN puts Cu's and Ag's filled d levels too high, so such a compound's gap is typically 0.6 to 1.1 eV too narrow, and can close."], "values": {"formation_energy_with_its_atom_put_in_its_element_eV": null, "element_as": null, "change_of_net_moment_muB": null}, "structure": {"cell": {"a": 8.022, "b": 7.059, "c": 6.648}, "sites": [["Cu", "2a", 0, 0.1621, 0], ["Hg", "4b", 0.2488, 0.3318, 0.4942], ["In", "2a", 0, 0.8377, 0.4979], ["S", "2a", 0, 0.1577, 0.6538], ["S", "2a", 0, 0.8601, 0.1239], ["S", "4b", 0.2359, 0.3202, 0.1069]], "relaxed_in": "r²SCAN", "starting_structure": "a calculated one from the Alexandria database"}, "ground_state": {"method": "r²SCAN", "program": "dft", "energy_above_hull_meV_per_atom": 15, "magnetic_order": "none"}, "notes_on_the_results": {"notes": ["Its energy isn't settled. It seems to shift the Fermi level of so small a supercell, which can make its energy far too high. In a supercell of 48 atoms that repeats every 9.7 Å, the calculation gave 1.57 eV for the vacancy, against solid Hg (space group R-3m). A lone vacancy's energy in this crystal may be very different, so nothing here counts as a value. A learned potential (PET-OMat) gave DFT its first guess."]}, "run_times": {"this_property": ["The learned potential PET-OMat, relaxations of a supercell with a vacancy (47 atoms, 1 defect position): 23 s on 16 vCPUs (AMD EPYC).", "r²SCAN relaxation in a fixed cell, 2 runs (18 k-points, 5 steps): 45 s (47 atoms) and 73 s (48 atoms) on 16 vCPUs (Intel Xeon).", "r²SCAN single point, 4 runs (47 atoms): from 36 s (18 k-points) to 3.8 min (140 k-points) on 16 vCPUs (Intel Xeon), summing to 7.2 min.", "r²SCAN single point, 2 runs (16 atoms): 43 s (54 k-points) and 3.4 min (420 k-points) on 4 vCPUs (Intel Xeon 6975P-C).", "Together these used 2.8 vCPU-hours.", "Its runs, timed or not, include those on the perfect crystal, but not any shared ones behind its element's energy."]}}